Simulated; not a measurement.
{"molecule": "MoO2Cl(NMe2)", "what": "How chloro(dimethylamido)dioxomolybdenum ionises, takes up an electron and breaks into ions, in the gas", "formula": "C2H6ClMoNO2", "ligands": {"NMe2": "dimethylamido"}, "about": "Each species is calculated as one molecule in vacuum, in its lowest form found. Molecules are chosen to fill series, and some have never been made.", "series": ["The ions of MoO2ClX, in the gas", "The ions of MoOₙCl(NMe2), in the gas", "Ions by the loss of O from MoO2ClX, in the gas", "Ions by the loss of Cl from MoO2ClX, in the gas", "Ions by the loss of Cl from MoOₙCl(NMe2), in the gas", "Ions by the loss of X from MoO2ClX, in the gas", "Ions by the loss of NMe2 from MoOₙCl(NMe2), in the gas"], "method": {"program": "PySCF 2.15.1, with density fitting. Our own code converges most of its orbitals, by direct minimisation, moves the atoms, and does some of its sums in a faster order.", "structures": "Relaxed in ωB97X-D3(BJ) and def2-TZVP (def2-SVP on C and H past 12 atoms), with core potentials beyond Kr, and with diffuse s and p functions for an anion. Differences of its forces gave the harmonic vibrations. Hirshfeld's charges and spins rest on spherical, spin-restricted Hartree–Fock atoms in their ground configurations, with fractional fillings.", "search": "A neutral's shapes, conformers and spins were searched with the learned potential OrbMol-v2, and then with DFT. Each ion was relaxed in its likely spins, first in def2-SVP, from the neutral's structure, from forms that the potential proposed and, with up to 8 atoms, from stretched and bent ones. NMe2⁺ also started with a hydrogen moved on to the radical's N, O or S. An ion is given in the lowest form that any start reached, even if its bonds changed. Other isomers weren't searched for, and may lie lower.", "energies": "Differences of single points on those structures, with all electrons and scalar relativity (X2C), in x2c-TZVPPall with diffuse s, p and d functions (on H, x2c-TZVPall with a diffuse s). Each electronic state is the lowest found in ωB97X-D3(BJ), and the other methods start from it. Open shells are unrestricted, and so is a singlet where that was found to lower it. The main method is ωB97M-V, whose VV10 term is added after convergence, and B2GP-PLYP is a double hybrid. Each species has the spin that is lowest in ωB97M-V, unless all three other functionals put another lower. PBE0, and r²SCAN more so, tend to spread a hole or an extra electron too widely, which makes such ions too stable. An anion counts only if it holds its electron, in ωB97M-V and at its own structure, since the energy of one that doesn't depends on the basis.", "CCSD(T)": "On BHandHLYP's determinant of the same state, in x2c-QZVPPall with diffuse s to f functions (on H, x2c-TZVPPall with diffuse s and p). The empty orbitals are cut to the natural ones with fillings over about 10⁻⁴, and MP2 adds the rest. The valence is correlated, with the outer core of groups 1 to 12 and the filled d shell of groups 13 and 14. It isn't extrapolated to a complete basis.", "shared_terms": "Every method's value includes the same spin–orbit shift, from two-component X2C with Boettger's screening, in a split-valence basis, with 30% exact and 70% non-collinear Slater exchange, whose spin part is scaled where a transition metal's spin would otherwise change. In tests that scaling itself lowered a state by up to 0.14 eV (2% of an ionisation energy), and which states had it isn't recorded. The shift can also miss much of a degenerate level's lowering, which matters most in small radicals of heavy metals. Adiabatic values and thresholds are for 0 K, with the same unscaled zero-point energies. Vertical ones have none. An affinity is positive where the anion lies below the neutral.", "neutrals_whose_search_was_refined_in_PBE0-D3(BJ)_in_dft": ["MoO2(NMe2)", "MoO2Cl", "NMe2"]}, "checks_against_measurements": ["On 24 measured vertical ionisation energies of transition metals' compounds (d⁰ and d¹⁰ halides and oxides, metallocenes and two carbonyls), ωB97M-V is off by a mean of 0.22 eV (2.3%), which passes the limit of 5% that was set beforehand, as do its trends. It had no case like this one, so this counts as unchecked.", "On 23 measured adiabatic ionisation energies of transition metals' compounds (small oxides, carbonyls, Cp compounds and three monofluorides), ωB97M-V is off by a mean of 0.22 eV (2.9%), which passes the limit of 5% that was set beforehand, as do its trends. It had no case like this one, so this counts as unchecked.", "On 36 measured adiabatic electron affinities of transition metals' compounds (mostly oxides and carbonyls, with only two halides), ωB97M-V is off by a mean of 0.20 eV (9.8%), which passes the limit of 12% that was set beforehand, as do its trends. It had no case like this one, so this counts as unchecked.", "On 14 measured vertical detachment energies (two thirds of them of metal halides' closed-shell anions), ωB97M-V is off by a mean of 0.13 eV (2.7%), but that is too few to judge. It gave no value for 1 more. Its mean signed error is -2.0%, and its largest is 0.22 eV. Its differences between related molecules are 17% off, and 5 of the 5 that are clearly not zero have the right sign. The other methods' mean errors are PBE0-D3(BJ) 11.1% on 14, r²SCAN-D4 15.0% on 14, B2GP-PLYP-D3(BJ) 5.4% on 14, CCSD(T) 1.2% on 14.", "On 16 measured thresholds of dissociative ionisation (of halomethanes, three hydrides and three carbonyls), ωB97M-V is off by a mean of 0.25 eV (2.1%), which passes the limit of 3% that was set beforehand, as do its trends. It had no case like this one, so this counts as unchecked.", "Vertical affinities and the other thresholds have no check of their own."], "check_of_the_search": "120 of these molecules, of up to 25 atoms, were drawn at random and calculated again from other starts, with twice the search. Of 63 main-group ones, 59 kept their ionisation energies and adiabatic affinity within 0.05 eV (about 0.5% of an ionisation energy), and in 1 a value changed by over 0.2 eV or only one search found the ion. Of 57 with a transition metal, 54 kept their ionisation energies and adiabatic affinity within 0.05 eV (about 0.5% of an ionisation energy), and in none a value changed by over 0.2 eV or only one search found the ion.", "check_in_a_second_code": "Psi4 1.11 repeated ωB97M-V's single points for 56 small molecules drawn at random, from its own first guess and with no search for the electronic state. Of 99 adiabatic ionisation energies and affinities, 88 agree within 0.02 eV (about 0.2% of an ionisation energy, or 1% of an affinity), and 9 differ by over 0.1 eV. In 8 of those Psi4's total energies are the higher, as they would be if it stopped in a higher state. The median difference is 0.3 meV. ", "doubts": ["Some of these results are doubtful; see the notes after them."], "ionisation": {"vertical_ionisation_energy": {"eV": {"ωB97M-V": 9.64, "PBE0-D3(BJ)": 9.49, "r²SCAN-D4": 9.33, "B2GP-PLYP-D3(BJ)": 9.58, "CCSD(T)": 9.68}, "agreement": "They agree on its sign, and span 0.35 eV (4% of ωB97M-V's).", "of_which_eV": {"spin–orbit": 0.0}}, "adiabatic_ionisation_energy": {"eV": {"ωB97M-V": 9.08, "PBE0-D3(BJ)": 8.98, "r²SCAN-D4": 8.89, "B2GP-PLYP-D3(BJ)": 9.07, "CCSD(T)": 9.18}, "agreement": "They agree on its sign, and span 0.29 eV (3% of ωB97M-V's).", "of_which_eV": {"zero-point": -0.06, "spin–orbit": 0.0}}, "the_ion's_relaxation_from_the_neutral's_structure_in_ωB97M-V_eV": -0.51, "the_orbital_that_is_emptied_in_ωB97M-V": {"percent_on": {"N 2p": 56, "H 1s": 14, "O 2p": 11, "Cl 3p": 7, "Mo 4d": 6, "C 2p": 4}, "rms_radius_Å": 1.9, "without_that_electron_it_is_a": "doublet"}}, "attachment": {"vertical_electron_affinity": {"eV": {"ωB97M-V": 0.81, "PBE0-D3(BJ)": 0.65, "r²SCAN-D4": 0.47, "B2GP-PLYP-D3(BJ)": 0.28, "CCSD(T)": 0.48}, "agreement": "They agree on its sign, and span 0.53 eV (65% of ωB97M-V's).", "of_which_eV": {"spin–orbit": 0.01}}, "adiabatic_electron_affinity": {"eV": {"ωB97M-V": 1.8, "PBE0-D3(BJ)": 1.62, "r²SCAN-D4": 1.45, "B2GP-PLYP-D3(BJ)": 1.36, "CCSD(T)": 1.56}, "agreement": "They agree on its sign, and span 0.44 eV (24% of ωB97M-V's).", "of_which_eV": {"zero-point": 0.07, "spin–orbit": 0.0}}, "anion's_vertical_detachment_energy": {"eV": {"ωB97M-V": 2.78, "PBE0-D3(BJ)": 2.58, "r²SCAN-D4": 2.29, "B2GP-PLYP-D3(BJ)": 2.19, "CCSD(T)": 2.44}, "agreement": "They agree on its sign, and span 0.59 eV (21% of ωB97M-V's).", "of_which_eV": {"spin–orbit": 0.0}}, "the_ion's_relaxation_from_the_neutral's_structure_in_ωB97M-V_eV": -0.92, "the_extra_electron's_orbital_in_the_relaxed_anion_in_ωB97M-V": {"percent_on": {"Mo 4d": 64, "O 2p": 18, "Cl 3p": 8, "beyond the free atoms' filled and partly filled shells": 5}, "rms_radius_Å": 1.6, "without_that_electron_it_is_a": "singlet"}}, "breaking": {"a_threshold_is": "The least energy that an electron has to bring, for two parts at rest in their lowest forms. An ion can appear later than that, since no barrier or rate of breaking is calculated, and attachment happens only at the molecule's resonances, which aren't calculated either. A negative threshold means that the step gives out energy. To break a bond into neutrals or an ion pair, an electron usually has to excite the molecule first, which can take several eV more than the energy given. Only the breaks that are listed were calculated, and another, such as one within a ligand or the loss of H2 or HX, may need less.", "breaks": [{"parts": [{"species": "MoOCl(NMe2)", "name": "chloro(dimethylamido)oxomolybdenum", "spins": {"MoOCl(NMe2)": "triplet", "MoOCl(NMe2)⁺": "doublet", "MoOCl(NMe2)⁻": "doublet"}, "in_ωB97M-V_eV": {"adiabatic ionisation energy": 7.49, "adiabatic electron affinity": 1.45}}, {"species": "O", "name": "oxygen atom", "spins": {"O": "triplet", "O⁺": "quartet", "O⁻": "doublet"}, "in_ωB97M-V_eV": {"adiabatic ionisation energy": 13.79, "adiabatic electron affinity": 1.47}}], "thresholds": [{"bond dissociation energy at 0 K": "MoO2Cl(NMe2) → MoOCl(NMe2) + O", "eV": {"ωB97M-V": 6.28, "PBE0-D3(BJ)": 6.36, "r²SCAN-D4": 6.84, "B2GP-PLYP-D3(BJ)": 6.89, "CCSD(T)": 6.69}, "agreement": "They agree on its sign, and span 0.61 eV (10% of ωB97M-V's).", "of_which_eV": {"zero-point": -0.12, "spin–orbit": 0.0}}, {"dissociative ionisation": "e⁻ + MoO2Cl(NMe2) → MoOCl(NMe2)⁺ + O + 2 e⁻", "eV": {"ωB97M-V": 13.77, "PBE0-D3(BJ)": 13.73, "r²SCAN-D4": 14.02, "B2GP-PLYP-D3(BJ)": 14.31, "CCSD(T)": 13.96}, "agreement": "They agree on its sign, and span 0.58 eV (4% of ωB97M-V's).", "of_which_eV": {"zero-point": -0.1, "spin–orbit": 0.0}, "dissociation_energy_of_MoO2Cl(NMe2)⁺_into_these_in_ωB97M-V_eV": 4.69}, {"dissociative ionisation": "e⁻ + MoO2Cl(NMe2) → MoOCl(NMe2) + O⁺ + 2 e⁻", "eV": {"ωB97M-V": 20.07, "PBE0-D3(BJ)": 20.18, "r²SCAN-D4": 20.53, "B2GP-PLYP-D3(BJ)": 20.54, "CCSD(T)": 20.19}, "agreement": "They agree on its sign, and span 0.47 eV (2% of ωB97M-V's).", "of_which_eV": {"zero-point": -0.12, "spin–orbit": 0.0}, "dissociation_energy_of_MoO2Cl(NMe2)⁺_into_these_in_ωB97M-V_eV": 10.99}, {"dissociative attachment": "e⁻ + MoO2Cl(NMe2) → MoOCl(NMe2)⁻ + O", "eV": {"ωB97M-V": 4.83, "PBE0-D3(BJ)": 5.12, "r²SCAN-D4": 5.65, "B2GP-PLYP-D3(BJ)": 5.57, "CCSD(T)": 5.26}, "agreement": "They agree on its sign, and span 0.82 eV (17% of ωB97M-V's).", "of_which_eV": {"zero-point": -0.17, "spin–orbit": -0.02}, "dissociation_energy_of_MoO2Cl(NMe2)⁻_into_these_in_ωB97M-V_eV": 6.63}, {"dissociative attachment": "e⁻ + MoO2Cl(NMe2) → MoOCl(NMe2) + O⁻", "eV": {"ωB97M-V": 4.81, "PBE0-D3(BJ)": 4.99, "r²SCAN-D4": 5.35, "B2GP-PLYP-D3(BJ)": 5.52, "CCSD(T)": 5.3}, "agreement": "They agree on its sign, and span 0.71 eV (15% of ωB97M-V's).", "of_which_eV": {"zero-point": -0.12, "spin–orbit": 0.0}, "dissociation_energy_of_MoO2Cl(NMe2)⁻_into_these_in_ωB97M-V_eV": 6.61}, {"ion pair": "e⁻ + MoO2Cl(NMe2) → MoOCl(NMe2)⁺ + O⁻ + e⁻", "eV": {"ωB97M-V": 12.3, "PBE0-D3(BJ)": 12.36, "r²SCAN-D4": 12.53, "B2GP-PLYP-D3(BJ)": 12.94, "CCSD(T)": 12.57}, "agreement": "They agree on its sign, and span 0.64 eV (5% of ωB97M-V's).", "of_which_eV": {"zero-point": -0.1, "spin–orbit": 0.0}}]}, {"parts": [{"species": "MoO2(NMe2)", "name": "(dimethylamido)dioxomolybdenum", "spins": {"MoO2(NMe2)": "doublet", "MoO2(NMe2)⁺": "singlet", "MoO2(NMe2)⁻": "singlet"}, "in_ωB97M-V_eV": {"adiabatic ionisation energy": 8.09, "adiabatic electron affinity": 1.62}}, {"species": "Cl", "name": "chlorine atom", "spins": {"Cl": "doublet", "Cl⁺": "triplet", "Cl⁻": "singlet"}, "in_ωB97M-V_eV": {"adiabatic ionisation energy": 12.99, "adiabatic electron affinity": 3.59}}], "thresholds": [{"bond dissociation energy at 0 K": "MoO2Cl(NMe2) → MoO2(NMe2) + Cl", "eV": {"ωB97M-V": 4.25, "PBE0-D3(BJ)": 4.34, "r²SCAN-D4": 4.48, "B2GP-PLYP-D3(BJ)": 4.5, "CCSD(T)": 4.33}, "agreement": "They agree on its sign, and span 0.25 eV (6% of ωB97M-V's).", "of_which_eV": {"zero-point": -0.06, "spin–orbit": -0.04}}, {"dissociative ionisation": "e⁻ + MoO2Cl(NMe2) → MoO2(NMe2)⁺ + Cl + 2 e⁻", "eV": {"ωB97M-V": 12.34, "PBE0-D3(BJ)": 12.31, "r²SCAN-D4": 12.33, "B2GP-PLYP-D3(BJ)": 12.17, "CCSD(T)": 12.23}, "agreement": "They agree on its sign, and span 0.17 eV (1% of ωB97M-V's).", "of_which_eV": {"zero-point": -0.04, "spin–orbit": -0.04}, "dissociation_energy_of_MoO2Cl(NMe2)⁺_into_these_in_ωB97M-V_eV": 3.26}, {"dissociative ionisation": "e⁻ + MoO2Cl(NMe2) → MoO2(NMe2) + Cl⁺ + 2 e⁻", "eV": {"ωB97M-V": 17.24, "PBE0-D3(BJ)": 17.31, "r²SCAN-D4": 17.51, "B2GP-PLYP-D3(BJ)": 17.39, "CCSD(T)": 17.24}, "agreement": "They agree on its sign, and span 0.27 eV (2% of ωB97M-V's).", "of_which_eV": {"zero-point": -0.06, "spin–orbit": -0.01}, "dissociation_energy_of_MoO2Cl(NMe2)⁺_into_these_in_ωB97M-V_eV": 8.16}, {"dissociative attachment": "e⁻ + MoO2Cl(NMe2) → MoO2(NMe2)⁻ + Cl", "eV": {"ωB97M-V": 2.63, "PBE0-D3(BJ)": 2.94, "r²SCAN-D4": 3.16, "B2GP-PLYP-D3(BJ)": 3.07, "CCSD(T)": 2.75}, "agreement": "They agree on its sign, and span 0.53 eV (20% of ωB97M-V's).", "of_which_eV": {"zero-point": -0.1, "spin–orbit": -0.04}, "dissociation_energy_of_MoO2Cl(NMe2)⁻_into_these_in_ωB97M-V_eV": 4.43}, {"dissociative attachment": "e⁻ + MoO2Cl(NMe2) → MoO2(NMe2) + Cl⁻", "eV": {"ωB97M-V": 0.67, "PBE0-D3(BJ)": 0.82, "r²SCAN-D4": 0.91, "B2GP-PLYP-D3(BJ)": 1.0, "CCSD(T)": 0.81}, "agreement": "They agree on its sign, and span 0.33 eV (49% of ωB97M-V's).", "of_which_eV": {"zero-point": -0.06, "spin–orbit": 0.0}, "dissociation_energy_of_MoO2Cl(NMe2)⁻_into_these_in_ωB97M-V_eV": 2.46}, {"ion pair": "e⁻ + MoO2Cl(NMe2) → MoO2(NMe2)⁺ + Cl⁻ + e⁻", "eV": {"ωB97M-V": 8.76, "PBE0-D3(BJ)": 8.79, "r²SCAN-D4": 8.76, "B2GP-PLYP-D3(BJ)": 8.66, "CCSD(T)": 8.71}, "agreement": "They agree on its sign, and span 0.13 eV (1% of ωB97M-V's).", "of_which_eV": {"zero-point": -0.04, "spin–orbit": 0.0}}]}, {"parts": [{"species": "MoO2Cl", "name": "chlorodioxomolybdenum", "spins": {"MoO2Cl": "doublet", "MoO2Cl⁺": "singlet", "MoO2Cl⁻": "triplet"}, "in_ωB97M-V_eV": {"adiabatic ionisation energy": 9.43, "adiabatic electron affinity": 2.57}}, {"species": "NMe2", "name": "dimethylaminyl radical", "spins": {"NMe2": "doublet", "NMe2⁺": "singlet", "NMe2⁻": "singlet"}, "in_ωB97M-V_eV": {"adiabatic ionisation energy, to NMe2⁺ (rearranged)": 5.76, "adiabatic electron affinity": 0.47}, "notes": ["NMe2⁺ has 1 stretched or broken C–H bond (1.97 Å) and 1 new N–H contact at a bonding distance (1.02 Å).", "In the search's def2-SVP, the lowest form with the neutral's bonds is a triplet 3.2 eV higher, which may not be a minimum."]}], "thresholds": [{"bond dissociation energy at 0 K": "MoO2Cl(NMe2) → MoO2Cl + NMe2", "eV": {"ωB97M-V": 3.54, "PBE0-D3(BJ)": 3.61, "r²SCAN-D4": 3.63, "B2GP-PLYP-D3(BJ)": 3.89, "CCSD(T)": 3.77}, "agreement": "They agree on its sign, and span 0.35 eV (10% of ωB97M-V's).", "of_which_eV": {"zero-point": -0.16, "spin–orbit": 0.0}}, {"dissociative ionisation": "e⁻ + MoO2Cl(NMe2) → MoO2Cl⁺ + NMe2 + 2 e⁻", "eV": {"ωB97M-V": 12.98, "PBE0-D3(BJ)": 12.96, "r²SCAN-D4": 12.85, "B2GP-PLYP-D3(BJ)": 12.95, "CCSD(T)": 13.06}, "agreement": "They agree on its sign, and span 0.21 eV (2% of ωB97M-V's).", "of_which_eV": {"zero-point": -0.14, "spin–orbit": 0.0}, "dissociation_energy_of_MoO2Cl(NMe2)⁺_into_these_in_ωB97M-V_eV": 3.9}, {"dissociative ionisation": "e⁻ + MoO2Cl(NMe2) → MoO2Cl + NMe2⁺ (rearranged) + 2 e⁻", "eV": {"ωB97M-V": 9.3, "PBE0-D3(BJ)": 9.5, "r²SCAN-D4": 9.62, "B2GP-PLYP-D3(BJ)": 9.62, "CCSD(T)": 9.5}, "agreement": "They agree on its sign, and span 0.32 eV (3% of ωB97M-V's).", "of_which_eV": {"zero-point": -0.01, "spin–orbit": 0.0}, "dissociation_energy_of_MoO2Cl(NMe2)⁺_into_these_in_ωB97M-V_eV": 0.22}, {"dissociative attachment": "e⁻ + MoO2Cl(NMe2) → MoO2Cl⁻ + NMe2", "eV": {"ωB97M-V": 0.97, "PBE0-D3(BJ)": 1.13, "r²SCAN-D4": 1.3, "B2GP-PLYP-D3(BJ)": 1.61, "CCSD(T)": 1.36}, "agreement": "They agree on its sign, and span 0.64 eV (66% of ωB97M-V's).", "of_which_eV": {"zero-point": -0.19, "spin–orbit": 0.0}, "dissociation_energy_of_MoO2Cl(NMe2)⁻_into_these_in_ωB97M-V_eV": 2.77}, {"dissociative attachment": "e⁻ + MoO2Cl(NMe2) → MoO2Cl + NMe2⁻", "eV": {"ωB97M-V": 3.08, "PBE0-D3(BJ)": 3.21, "r²SCAN-D4": 3.23, "B2GP-PLYP-D3(BJ)": 3.43, "CCSD(T)": 3.25}, "agreement": "They agree on its sign, and span 0.35 eV (11% of ωB97M-V's).", "of_which_eV": {"zero-point": -0.24, "spin–orbit": 0.0}, "dissociation_energy_of_MoO2Cl(NMe2)⁻_into_these_in_ωB97M-V_eV": 4.87}, {"ion pair": "e⁻ + MoO2Cl(NMe2) → MoO2Cl⁻ + NMe2⁺ (rearranged) + e⁻", "eV": {"ωB97M-V": 6.73, "PBE0-D3(BJ)": 7.02, "r²SCAN-D4": 7.29, "B2GP-PLYP-D3(BJ)": 7.34, "CCSD(T)": 7.1}, "agreement": "They agree on its sign, and span 0.61 eV (9% of ωB97M-V's).", "of_which_eV": {"zero-point": -0.04, "spin–orbit": 0.0}}]}], "notes": ["In ωB97M-V the lowest dissociative ionisation here is e⁻ + MoO2Cl(NMe2) → MoO2Cl + NMe2⁺ (rearranged) + 2 e⁻, at 9.30 eV. It's the lowest in the other methods too.", "Of the thresholds given, the lowest whose ion keeps its own bonds is e⁻ + MoO2Cl(NMe2) → MoO2(NMe2)⁺ + Cl + 2 e⁻, at 12.34 eV.", "In ωB97M-V the lowest dissociative attachment here is e⁻ + MoO2Cl(NMe2) → MoO2(NMe2) + Cl⁻, at 0.67 eV. It's the lowest in the other methods too."]}, "structures": [{"species": "MoO2Cl(NMe2)", "spin": "singlet", "starts_relaxed": {"by the learned potential": 24, "by DFT": 1}, "in_ωB97X-D3(BJ)": {"parts": [{"part": "Mo", "count": 1, "Hirshfeld_charge_e": 0.88}, {"part": "O", "count": 2, "distances_Å": {"Mo–O": 1.675}, "Hirshfeld_charge_e": -0.35}, {"part": "Cl", "count": 1, "distances_Å": {"Mo–Cl": 2.279}, "Hirshfeld_charge_e": -0.22}, {"part": "NMe2", "count": 1, "distances_Å": {"Mo–N": 1.895}, "Hirshfeld_charge_e": 0.05}], "angles_degrees": {"Cl–Mo–N": [108], "Cl–Mo–O": [110], "N–Mo–O": [108], "O–Mo–O": [112]}, "zero_point_energy_eV": 2.478, "atoms_Å": "Mo 0.000 0.000 0.000; O 1.310 1.018 0.230; O -0.319 -0.921 1.362; Cl -1.842 1.208 -0.583; C 1.318 -0.810 -2.511; N 0.402 -1.169 -1.435; C -0.122 -2.527 -1.519; H 0.794 -0.839 -3.481; H 1.714 0.203 -2.357; H 2.164 -1.518 -2.545; H -0.761 -2.747 -0.653; H -0.722 -2.646 -2.437; H 0.706 -3.256 -1.541"}}, {"species": "MoO2Cl(NMe2)⁺", "spin": "doublet", "⟨S²⟩_in_ωB97M-V": 0.76, "starts_relaxed": {"by the learned potential": 26, "by DFT": 2}, "in_ωB97X-D3(BJ)": {"parts": [{"part": "Mo", "count": 1, "Hirshfeld_charge_e": 0.99, "Hirshfeld_spin": -0.01}, {"part": "O", "count": 2, "distances_Å": {"Mo–O": 1.65}, "Hirshfeld_charge_e": -0.25, "Hirshfeld_spin": 0.02}, {"part": "Cl", "count": 1, "distances_Å": {"Mo–Cl": 2.214}, "Hirshfeld_charge_e": -0.06, "Hirshfeld_spin": 0.02}, {"part": "NMe2", "count": 1, "distances_Å": {"Mo–N": 2.089}, "Hirshfeld_charge_e": 0.56, "Hirshfeld_spin": 0.93}], "angles_degrees": {"Cl–Mo–N": [110], "Cl–Mo–O": [113, 114], "N–Mo–O": [106], "O–Mo–O": [108]}, "zero_point_energy_eV": 2.419, "atoms_Å": "Mo 0.000 0.000 0.000; O 1.334 0.957 0.170; O -0.114 -0.952 1.343; Cl -1.853 1.129 -0.441; C 1.382 -0.928 -2.605; N 0.438 -1.296 -1.579; C -0.185 -2.593 -1.671; H 1.158 -1.440 -3.553; H 1.415 0.164 -2.734; H 2.386 -1.250 -2.258; H -0.759 -2.829 -0.766; H -0.852 -2.598 -2.554; H 0.592 -3.360 -1.846"}}, {"species": "MoO2Cl(NMe2)⁻", "spin": "doublet", "⟨S²⟩_in_ωB97M-V": 0.75, "starts_relaxed": {"by the learned potential": 26, "by DFT": 2}, "in_ωB97X-D3(BJ)": {"parts": [{"part": "Mo", "count": 1, "Hirshfeld_charge_e": 0.69, "Hirshfeld_spin": 0.79}, {"part": "O", "count": 2, "distances_Å": {"Mo–O": 1.715}, "Hirshfeld_charge_e": -0.49, "Hirshfeld_spin": 0.04}, {"part": "Cl", "count": 1, "distances_Å": {"Mo–Cl": 2.384}, "Hirshfeld_charge_e": -0.36, "Hirshfeld_spin": 0.07}, {"part": "NMe2", "count": 1, "distances_Å": {"Mo–N": 1.989}, "Hirshfeld_charge_e": -0.34, "Hirshfeld_spin": 0.06}], "angles_degrees": {"Cl–Mo–N": [96], "Cl–Mo–O": [113], "N–Mo–O": [108, 109], "O–Mo–O": [116]}, "zero_point_energy_eV": 2.412, "atoms_Å": "Mo 0.000 0.000 0.000; O -1.465 0.500 -0.738; O -0.154 -1.010 1.375; Cl 1.594 -0.821 -1.571; C 0.427 2.504 1.497; N 1.023 1.624 0.522; C 2.401 1.954 0.260; H -0.633 2.249 1.654; H 0.468 3.567 1.173; H 0.934 2.443 2.487; H 3.029 1.882 1.177; H 2.505 2.996 -0.117; H 2.824 1.278 -0.493"}}], "notes_on_the_results": {"doubts": ["ωB97M-V is 0.48 eV from CCSD(T) for e⁻ + MoO2Cl(NMe2) → MoOCl(NMe2) + O⁻ (and over 0.35 eV for 4 more thresholds), so the main value is unsure.", "CCSD(T) is unsure, since its triples move it by 0.86 eV for e⁻ + MoO2Cl(NMe2) → MoOCl(NMe2) + O⁺ + 2 e⁻ (and over 0.6 eV for 3 more thresholds).", "The singlet of MoOCl(NMe2) lies too close to its triplet to be sure of its spin.", "In the reference determinant of B2GP-PLYP-D3(BJ), MoOCl(NMe2)⁺ is a mixture of spins (⟨S²⟩ is 1.09, against 0.75 for a pure doublet), which makes B2GP-PLYP-D3(BJ) less sure.", "The singlet of MoO2Cl⁻ lies too close to its triplet to be sure of its spin."]}, "run_times": ["search over shapes, conformers and spins, with the learned potential OrbMol-v2, 2 runs (12 to 13 atoms): 27 to 47 s each on 4 vCPUs (AMD EPYC, Intel Xeon).", "ωB97X-D3(BJ) relaxations of a neutral species, with its vibrations, and its single points in four functionals and with spin–orbit coupling, and its ions at that structure, its Hartree–Fock orbitals and its dipole in small fields, in PySCF, 3 runs (12 to 13 atoms): 1,266 to 2,138 s each on 8 vCPUs (AMD EPYC).", "CCSD(T) in a quadruple-zeta basis, in PySCF, 6 runs (13 atoms): 827 to 8,684 s each on 32 vCPUs (AMD EPYC, Intel Xeon).", "search over the ions' shapes, conformers and spins, with the learned potential OrbMol-v2, 5 runs (4 to 13 atoms): 28 to 78 s each on 4 vCPUs (AMD EPYC).", "ωB97X-D3(BJ) relaxations of a cation, with its vibrations, and its single points in four functionals and with spin–orbit coupling, in PySCF, 3 runs (12 to 13 atoms): 834 to 1,157 s each on 8 vCPUs (AMD EPYC, Intel Xeon).", "ωB97X-D3(BJ) relaxations of an anion, with its vibrations, and its single points in four functionals and with spin–orbit coupling, in PySCF, 3 runs (12 to 13 atoms): 918 to 2,584 s each on 8 vCPUs (AMD EPYC, Intel Xeon).", "CCSD(T) in a quadruple-zeta basis, in PySCF, 18 runs (4 to 12 atoms): 62 to 6,067 s each on 16 vCPUs (AMD EPYC, Intel Xeon).", "ωB97X-D3(BJ) relaxations of a neutral species, with its vibrations, and its single points in four functionals and with spin–orbit coupling, and its ions at that structure, its Hartree–Fock orbitals and its dipole in small fields, in PySCF, 4 runs (1 to 9 atoms): 20 to 1,037 s each on 4 vCPUs (AMD EPYC).", "CCSD(T) in a quadruple-zeta basis, in PySCF, 9 runs (1 to 9 atoms): 5 to 250 s each on 4 vCPUs (AMD EPYC, Intel Xeon).", "ωB97X-D3(BJ) relaxations of a cation, with its vibrations, and its single points in four functionals and with spin–orbit coupling, in PySCF, 4 runs (1 to 9 atoms): 7 to 338 s each on 4 vCPUs (AMD EPYC, Intel Xeon).", "ωB97X-D3(BJ) relaxations of an anion, with its vibrations, and its single points in four functionals and with spin–orbit coupling, in PySCF, 4 runs (1 to 9 atoms): 10 to 722 s each on 4 vCPUs (AMD EPYC)."]}